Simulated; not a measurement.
{"formula": "AgGaTeS", "space_group": "Cc", "property": "Seebeck coefficient against doping and temperature", "of": {"carriers": "holes"}, "method": {"name": "Boltzmann equation at a constant relaxation time, on HSE06's bands with spin–orbit coupling, as our own script fitted them to its levels and r²SCAN's", "program": "The DFT code and BoltzTraP2 26.3.1"}, "notes": ["BoltzTraP2 interpolated the bands from 329 k-points that symmetry leaves distinct, and misses further points near the edges by about 1 meV.", "Each mass is that of one parabolic band with as many holes and the same conductivity or Seebeck coefficient.", "The values without an axis are for grains of all orientations side by side. In so low a symmetry the axes are the conductivity's principal ones, which are found anew at each doping and temperature.", "While one sign of carrier conducts, the coefficient depends on how the relaxation time changes with energy, and not on its length. The second set of values has scattering in proportion to the density of states, which in doped crystals missed measurements by more, nearly always falling short, and sometimes had the wrong sign.", "Doping only moves the Fermi level in the static crystal's bands, which is crude at 10²¹ per cm³. Phonon drag and polarons are left out, and whether the crystal can be so doped or so heated isn't calculated.", "The remaining notes are on the crystal's structure and ground state.", "r²SCAN+rVV10 puts Cu's and Ag's filled d levels too high, so such a compound's gap is typically 0.6 to 1.1 eV too narrow, and can close."], "caution": "Some of these results are doubtful; see the notes after them.", "values": {"net_doping_per_cm3": [1e+18, 1e+19, 1e+20, 1e+21], "seebeck_coefficient_microvolt_per_K": {"300 K": [392, 208, 91, 73], "600 K": [545, 352, 198, 111], "900 K": [657, 461, 279, 139]}, "seebeck_coefficient_with_scattering_by_density_of_states_microvolt_per_K": {"300 K": [316, 133, 12, -20], "600 K": [428, 234, 67, -20], "900 K": [517, 320, 135, 6]}, "seebeck_coefficient_by_axis_microvolt_per_K": {"best conducting": {"300 K": [386, 200, 78, 95], "600 K": [518, 325, 164, 131], "900 K": [622, 426, 245, 155]}, "second": {"300 K": [406, 222, 104, 50], "600 K": [564, 371, 210, 88], "900 K": [707, 510, 324, 119]}, "third": {"300 K": [398, 216, 113, 70], "600 K": [592, 401, 252, 108], "900 K": [669, 472, 288, 139]}}, "conductivity_over_relaxation_time_1e18_per_ohm_m_s": {"300 K": [0.062, 0.59, 4.3, 24], "600 K": [0.042, 0.41, 3.4, 21], "900 K": [0.027, 0.27, 2.5, 17]}, "conductivity_over_relaxation_time_by_axis_1e18_per_ohm_m_s": {"best conducting": {"300 K": [0.11, 1.1, 7.0, 28], "600 K": [0.069, 0.66, 5.0, 24], "900 K": [0.038, 0.38, 3.3, 21]}, "second": {"300 K": [0.04, 0.39, 3.3, 23], "600 K": [0.031, 0.31, 2.7, 20], "900 K": [0.022, 0.22, 2.1, 16]}, "third": {"300 K": [0.032, 0.3, 2.4, 21], "600 K": [0.026, 0.26, 2.4, 18], "900 K": [0.022, 0.22, 2.0, 15]}}, "undoped_seebeck_coefficient_microvolt_per_K": {"900 K": -638}, "undoped_seebeck_coefficient_with_scattering_by_density_of_states_microvolt_per_K": {"900 K": -880}, "undoped_seebeck_coefficient_by_axis_microvolt_per_K": {"best conducting": {"900 K": -568}, "second": {"900 K": -672}, "third": {"900 K": -682}}, "undoped_conductivity_over_relaxation_time_1e18_per_ohm_m_s": {"900 K": 0.00021}, "undoped_conductivity_over_relaxation_time_by_axis_1e18_per_ohm_m_s": {"best conducting": {"900 K": 0.00023}, "second": {"900 K": 0.00021}, "third": {"900 K": 0.00019}}, "undoped_carriers_of_each_sign_per_cm3": {"900 K": 1200000000000000.0}, "fermi_level_below_the_valence_band_top_eV": {"300 K": [-0.05, 0.02, 0.13, 0.29], "600 K": [-0.18, -0.06, 0.08, 0.26], "900 K": [-0.37, -0.19, 0.0, 0.22]}, "conductivity_mass_in_electron_masses": {"300 K": [0.45, 0.48, 0.66, 1.2], "600 K": [0.67, 0.69, 0.83, 1.4], "900 K": [1.0, 1.0, 1.1, 1.6]}, "seebeck_mass_in_electron_masses": {"300 K": [0.45, 0.48, 0.7, 2.5], "600 K": [0.74, 0.77, 1.0, 2.0], "900 K": [1.2, 1.2, 1.3, 1.8]}, "highest_power_factor_over_relaxation_time_1e10_W_per_m_K2_s": {"300 K": 13, "600 K": 25, "900 K": 33}, "doping_at_that_power_factor_per_cm3": {"300 K": 1e+21, "600 K": 9e+20, "900 K": 8e+20}, "seebeck_coefficient_at_that_power_factor_microvolt_per_K": {"300 K": 73, "600 K": 114, "900 K": 150}, "with_a_coefficient_of_at_least_100_microvolt_per_K": {"highest_power_factor_over_relaxation_time_1e10_W_per_m_K2_s": {"300 K": 3.3}, "doping_at_that_power_factor_per_cm3": {"300 K": 7e+19}, "seebeck_coefficient_at_that_power_factor_microvolt_per_K": {"300 K": 101}}, "gap_of_these_bands_eV": 1.58}, "structure": {"cell": {"a": 8.519, "b": 8.545, "c": 6.87, "beta": 125.84}, "sites": [["Ag", "4a", 0, 0.152, 0], ["Ga", "4a", 0.0377, 0.3894, 0.5004], ["Te", "4a", 0.1611, 0.1314, 0.7473], ["S", "4a", 0.1377, 0.3969, 0.253]], "relaxed_in": "r²SCAN+rVV10", "starting_structure": "a calculated one, made by putting other elements into a structure from the Materials Project or the Crystallography Open Database and relaxing it with the learned potential PET-OMat"}, "ground_state": {"method": "r²SCAN+rVV10", "program": "dft", "energy_above_hull_meV_per_atom": 27, "magnetic_order": "none"}, "notes_on_the_results": {"notes": ["The bands are r²SCAN's, corrected by a fit to HSE06's own levels at 47 k-points. Near the edges the fit misses a point that is left out of it by about 3 meV, on average.", "The bands have a gap of 1.58 eV, against a gap of 1.06 eV in r²SCAN with spin–orbit coupling.", "Within 0.3 eV of their top, the valence bands have maxima at Γ (one valley), at the zone-boundary point k = (0, 1, 0) (one valley, with one spin, 0.26 eV lower) and at the zone-boundary point k = (0, 1, 0) (one valley, with one spin, 0.30 eV lower). Here k is in the reciprocal axes of the conventional cell. Valleys with a barrier of under 15 meV between them count as one. Where the coupling parts the spins, a valley that is named for a point may lie beside it.", "The undoped values hang on the gap, and the coefficient above all on the assumption that electrons and holes have the same relaxation time. At 900 K they hold only for a perfect crystal, since a real one's defects can outnumber so few carriers. At 900 K the coefficient can be tens of μV/K off, since the sums count no state over 18 kT from the Fermi level. At 300 and 600 K the gap is too wide for the sums to give them.", "The highest power factor is sought among the dopings of 10¹⁷ to 10²¹ per cm³ that give the coefficient the carriers' own sign, and leave the Fermi level within 0.5 eV of the gap. At 300 K it is still rising at one of those limits. At 300 K its coefficient is under 100 μV/K in size, so the carriers' own conduction of heat would leave a poor thermoelectric."], "on_the_method": {"known_error": "In our only tests with gaps over 1 eV in r²SCAN, on three oxides and TiCoSb, whose gaps reach 2.2 eV, it fell short of all 14 measured coefficients, typically by a third."}}, "run_times": {"this_property": ["r²SCAN single point, 2 runs (8 atoms): 10 s (48 k-points) and 19 s (200 k-points) on 4 vCPUs (AMD EPYC).", "r²SCAN single point with band energies, 2 runs (8 atoms, 48 k-points): 12 s (bands at 5 k-points) and 28 s (bands at 116 k-points) on 4 vCPUs (AMD EPYC).", "r²SCAN+SOC single point with band energies, 6 runs (8 atoms, 48 k-points): from 10 s (bands at 9 k-points) to 48 s (bands at 135 k-points) on 16 vCPUs (AMD EPYC), summing to 2.8 min.", "Gaussian-process model of a hybrid's correction to the bands, 3 runs: 1 to 3 s each on 4 vCPUs (Intel Xeon), summing to 6 s.", "HSE06+SOC single point with band energies, 2 runs (8 atoms, 16 k-points, light settings): 3.7 min (bands at 17 k-points) and 3.9 min (bands at 22 k-points) on 16 vCPUs (AMD EPYC).", "BoltzTraP2, band interpolation and Boltzmann transport (8 atoms, 12 bands, 329 irreducible k-points): 21 s on 4 vCPUs (Intel Xeon).", "BoltzTraP2, band interpolation and search for valleys (8 atoms, 12 bands, 329 irreducible k-points): 17 s on 4 vCPUs (Intel Xeon).", "Together these used 2.9 vCPU-hours."]}}